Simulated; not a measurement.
{"formula": "Mg2SiO4", "space_group": "Imma", "property": "point defect", "of": {"defect": "interstitial Si"}, "method": {"name": "r²SCAN supercell at one k-point, searched from several starting structures in PBEsol, corrected for its size, and set against HSE06's band edges", "program": "VASP 6.6.1, with our DFT code for the band edges and the permittivity, and pydefect 0.10.1 for the correction", "known_error": "This sort of defect wasn't checked systematically, but donors' levels deeper than 0.1 eV were 0.4 eV from measured ones on average, and anion vacancies' 0.6 eV; formation energies were 0.5 eV off for Schottky and Frenkel pairs, nearly all in halides, and a like calculation of neutral oxygen vacancies was 0.8 eV off."}, "notes": ["Charges from +4 to −2 were calculated, in a supercell of 112 atoms whose images lie 10.0 Å apart. There, at one mean-value k-point, away from Γ, VASP relaxed 26 defect structures with PBEsol, and then, with r²SCAN, the best at each charge that the defect held. A relaxation stops, often at its first step in the second functional, once it is predicted to gain under 4 meV more in the first or 8 meV in the second, and that gain is counted. One that runs out of steps may have up to 50 meV left. The size correction (after Kumagai and Oba) uses a static permittivity of 7.4 to 7.9 by axis.", "Each charge's spin was chosen in PBEsol, at a k-point that splits degenerate levels, so a higher one may be the true one. Only its likeliest places were calculated, so a lower one may have been missed. Only the nearest neighbours are listed, so longer bonds may be left out.", "The remaining notes are on the crystal's structure and ground state.", "The measured crystal that matches it was made under high pressure, and may be only metastable at normal pressure.", "A real form can lie above another if it is made at high pressure or temperature. DFT can also misrank two forms, as r²SCAN puts rutile above anatase, and hcp Co above bcc.", "The gap in r²SCAN is typically 20 to 30% too narrow, by our tests."], "caution": "Some of these results are doubtful; see the notes after them.", "values": {"stable_charges": null, "transition_levels": null}, "structure": {"cell": {"a": 5.7, "b": 11.439, "c": 8.248}, "sites": [["Mg", "4a", 0, 0, 0], ["Mg", "4e", 0, 0.25, 0.0289], ["Mg", "8g", 0.25, 0.6275, 0.25], ["Si", "8h", 0, 0.1198, 0.3831], ["O", "4e", 0, 0.25, 0.2828], ["O", "4e", 0, 0.25, 0.7826], ["O", "8h", 0, 0.0098, 0.2553], ["O", "16j", 0.239, 0.1227, 0.4926]], "relaxed_in": "r²SCAN", "starting_structure": "a measured one from the Crystallography Open Database"}, "ground_state": {"method": "r²SCAN", "program": "our DFT code", "energy_above_hull_meV_per_atom": 38, "magnetic_order": "none"}, "notes_on_the_results": {"notes": ["The band edges are HSE06's, by our DFT code, 6.6 eV apart. Aligned by the mean electrostatic potential, HSE06's valence-band top lies 0.90 eV below r²SCAN's, and its conduction-band bottom 0.18 eV above r²SCAN's, whose gap is 5.56 eV with the supercell's settings. Unless it is said below, a deep level stays put while those edges move, so its depth changes by that edge's shift.", "The defect's levels aren't settled, since at a charge of +4 a run didn't finish or didn't settle.", "The study goes on without counting those runs of the defect, so none of the numbers below is settled. As the Fermi level rises through the gap, the defect's charge goes from +4 to +3, then +2, then 0, then −1, then −2. (+4/+3) lies 2.78 eV above the valence-band top and 3.86 eV below the conduction-band bottom. (+3/+2) lies 3.36 eV above the valence-band top and 3.27 eV below the conduction-band bottom. (+2/0) lies 4.11 eV above the valence-band top and 2.52 eV below the conduction-band bottom. It takes more than one electron at once (negative U), and there the charge +1 lies 0.87 eV higher. (0/−1) lies 5.75 eV above the valence-band top and 0.88 eV below the conduction-band bottom. (−1/−2) lies 6.33 eV above the valence-band top and 0.30 eV below the conduction-band bottom.", "At a charge of +2, it has 4 O at 1.71 to 1.90 Å. At a charge of +3, with one unpaired electron and 35% of the atoms' spin on one Si, it has 4 O at 1.68 to 1.76 Å. At a charge of +4, it has 6 O at 1.73 to 1.93 Å, and one Si atom has moved 1.2 Å away from it. At a charge of 0, it has 2 O at 1.63 Å, and 2 O atoms have moved 0.7 to 0.8 Å off their sites. At a charge of −1, with one unpaired electron and 54% of the atoms' spin on one Si, it has 1 O at 1.72 Å, and one O atom has moved 1.9 Å away from it.", "Formation energy, not settled: 9.00 eV with the Fermi level in mid-gap (−3.72 eV at the valence-band top and 9.47 eV at the conduction-band bottom), under the conditions of growth that favour the defect most, with a chemical potential, counted from the element at 0 K, of −2.63 eV for Si, in equilibrium with solid MgSiO₃ from the Materials Project and solid Mg₃₂Si₁₆O₆₃. Under the conditions that favour it least, it costs 4.26 eV more. Where the energy is below zero, the defect would form until it had moved the Fermi level. These energies put the crystal 11 meV per atom above its competing phases of other formulas, which is within the functional's error, so it is taken as level with them, which narrows the chemical potentials' range or fixes them.", "At a charge of +2 the defect can capture a hole from the valence-band top, which frees 3.36 eV. Its luminescence isn't settled, since its levels aren't, so these numbers are only for information. The atoms then move, by 1.9 amu^½ Å in mass-weighted distance, and give 2.07 eV to phonons, so the emission peaks at 1.28 eV. Of that relaxation, 0.38 eV is the correction for the cell's size, mostly for the ions' polarisation beyond it. The motion and its forces are only those within the cell. By the forces that set off that motion, the phonons' mean energy is 88 meV, and so the Huang–Rhys factor is 24. That makes the band 1.01 eV wide at half its height in the cold, and 1.04 eV at 300 K. The two states' parabolas cross 0.20 eV up, which is the classical barrier to capture without light. Any error in HSE06's gap passes into these energies.", "At a charge of +4 at least one starting structure didn't settle, or rearranged the whole cell, and is left out. That near the conduction-band bottom, and at so high a charge, (−1/−2) may not lie in the gap at all, given the error of the correction for the cell's size.", "The remaining notes are on the crystal's structure and ground state.", "The crystal lies 38 meV per atom above another structure of this formula, a measured one (COD 9014297) in space group Pnma."]}, "run_times": {"this_property": ["Our DFT code, r²SCAN single point (28 atoms, 32 k-points): 9 s on 4 vCPUs (Intel Xeon 6975P-C).", "Our DFT code, HSE06 single point (28 atoms, 32 k-points): 71 s on 16 vCPUs (AMD EPYC).", "Our DFT code, r²SCAN single point with band energies (28 atoms, 75 k-points, bands at 4 k-points): 12 s on 4 vCPUs (Intel Xeon 6975P-C).", "Our DFT code, r²SCAN DFPT Γ-point phonons, permittivity and Born charges with their ground state (28 atoms, 32 k-points, further k-points of its own for the field's response): 82 s on 4 vCPUs (AMD EPYC 9R05).", "pydefect, finite-size charge corrections, 28 runs: 2 to 3 s each on 4 vCPUs (Intel Xeon), summing to 59 s.", "Its runs, timed or not, include those on the perfect crystal, and any on an element, but not those behind its hull of competing phases."]}}